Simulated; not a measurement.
{"formula": "Sr2SeS", "space_group": "R3m", "property": "orbital make-up of the electronic states", "method": {"name": "r²SCAN+rVV10, with Löwdin's projections of the states", "program": "our DFT code", "known_error": "In our tests on 61 crystals, our DFT code and VASP agreed within 0.05 eV on a centre and 1 point on a share nine times in ten, but another choice of orbitals often changes a share by 10 to 60% of itself, and typically moves a centre by 0.1 eV, or by 0.3 for an early metal's d and 0.7 for a metal's p."}, "notes": ["Our DFT code projects the states on free atoms' orbitals, made orthogonal by Löwdin's method, and our own script averages over energy, so counts and shares are approximate.", "A shell's centre is the mean energy of the middle 80% of its filled states, over all its element's atoms, and its marks are the means around their 10% and 90% points. Its count includes its share of the bonds, so a formally empty shell has one too.", "Energies are from the valence-band top, and states are counted down to −17 eV. A shell may have gaps between its marks, so its centre is a mean and needn't be a level. Weight in a distant band can pull a mark far out, and the centre too.", "The shares of the highest filled and the lowest empty state are means over any states that are degenerate with them. Those within 0.3 eV can differ, since a flatter band nearby can outweigh that state.", "The rest of the states lies in shells that aren't named, such as most elements' outer s, or in no orbital, as between the atoms. Most metals' empty p shells aren't projected on, so their neighbours' counts and shares take in part of that weight.", "The empty d shell of Sr is projected on for the shares, and not for the counts.", "The d shell of Sr is wide enough to take in part of the neighbours' states, so its weight in the filled states can be too high.", "These states are calculated without spin–orbit coupling, which would split Se 4p.", "The remaining notes are on the crystal's structure and ground state.", "The gap in r²SCAN+rVV10 is typically 20 to 30% too narrow, by our tests."], "caution": "The crystal's structure or ground state is in some doubt; see the notes after the results.", "values": {"filled_shells": {"Se 4p": {"electrons_per_atom": 5.5, "centre_eV": -0.97, "lower_mark_eV": -2.1, "upper_mark_eV": -0.3}, "S 3p": {"electrons_per_atom": 5.5, "centre_eV": -1.57, "lower_mark_eV": -2.3, "upper_mark_eV": -0.8}}, "shares_within_0.3_eV_of_the_valence_band_top_percent": {"Se 4p": 75, "S 3p": 12, "Sr 4d": 12, "the rest": 1}, "shares_within_0.3_eV_of_the_conduction_band_bottom_percent": {"Sr 4d": 91, "Se 4p": 2, "S 3p": 1, "the rest": 7}, "shares_of_the_highest_filled_state_percent": {"Se 4p": 78, "S 3p": 12, "Sr 4d": 9, "the rest": 1}, "shares_of_the_lowest_empty_state_percent": {"Sr 4d": 93, "Se 4p": 1, "the rest": 6}}, "structure": {"cell": {"a": 4.248, "c": 22.243}, "sites": [["Sr", "3a", 0, 0, 0], ["Sr", "3a", 0, 0, 0.1742], ["Se", "3a", 0, 0, 0.4191], ["S", "3a", 0, 0, 0.5884]], "relaxed_in": "r²SCAN+rVV10", "starting_structure": "a calculated one from the Alexandria database"}, "ground_state": {"method": "r²SCAN+rVV10", "program": "our DFT code", "energy_above_hull_meV_per_atom": 101, "magnetic_order": "none"}, "notes_on_the_results": {"notes": ["The remaining notes are on the crystal's structure and ground state.", "Another structure of this formula, one from the Materials Project in space group R-3m, lies 95 meV per atom below the crystal."]}, "run_times": {"this_property": ["Our DFT code, r²SCAN+rVV10 single point with density of states, 2 runs (4 atoms, 7×7×7 k-mesh, 15×15×15 k-mesh for the density of states): 21 to 23 s each on 16 vCPUs (Intel Xeon).", "Of these, the runs added for the analysis of the shells (methods run: r²SCAN+rVV10) used 6.1 vCPU-minutes.", "Of these, the runs added for the analysis of the band edges (methods run: r²SCAN+rVV10) used 5.6 vCPU-minutes.", "A calculation may also rest on runs that weren't added for it."]}}